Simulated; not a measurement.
{"series": "O₂ molecules in amorphous In–Ga–Zn oxides with In:Zn = 2:1", "what_changes": "Ga's share of the cations, and the rate of cooling where the members' names differ in it", "about": "These values are gathered from the members' own records, and the series may have further members that aren't given here. A pair of members is compared in the methods that have both. The methods disagree on it if two put it in opposite orders, each by more than any stated margin, and it's otherwise too close to tell if one is within that margin. Signs are counted likewise. A percentage is null where the mean size is within the margin. Agreement between methods doesn't show that they're right.", "quantities": [{"quantity": "the mean over sites of the level (0/−2) from the conduction edge, in eV", "methods_and_checks": ["Plane-wave PAW DFT in our DFT code, in periodic amorphous cells of about 72 metal atoms that a learned potential quenched and r²SCAN relaxed. r²SCAN found the structures, and the hybrids are single points there. DD-PBE0 has 1/ε∞ of exact exchange, and HISS is a double range-separated hybrid. Each site is an O that was chosen beside its cell's widest void. \"HSE06, relaxed\" is no single point, but has each structure converged again in HSE06. At each charge DFT relaxed starting structures about the site. Where a first round of those gave a form of the wanted sort, with an even number of electrons, a learned potential proposed more. The lowest form of that sort was taken, which needn't be the lowest in the cell. Where hops were searched, it then settled, step by step, into any lower minimum that it reaches with its charge kept, either over less than 0.2 eV or, if that minimum is no hop away, by a way no higher than its lowest hop. The film wasn't annealed about it. The two added O stay bonded: as a molecule at 0, a superoxide at −1 and a peroxide at −2. Unlike other even forms, the molecule was relaxed with spin, as a triplet, and has to keep at least 1.4 of its spin of 2 on its own atoms. Two separate added O may lie lower, and so may the charge −4, as two oxide ions. The first starts lay within about 3.5 Å of the chosen O, and were followed wherever they relaxed to. No dispersion correction was added, which would lower a molecule's energy in the film. Its turning and rattling are treated as harmonic vibrations, which is crude in a wide void. A formation energy has the Fermi level at the same method's conduction edge, counts O from ½O₂ at rest, and has Kumagai and Oba's correction for a charge's images. A level (q/q′) is the Fermi level at which those charges' lowest forms tie. Unless they say otherwise, levels are counted from the same method's conduction edge in the perfect cell, with its atoms at rest, so a positive one is in the band. The valence edge is that cell's highest filled level, and a level under it means that the holes would rather be in the band. Two charges' forms may lie at different places, and what is calculated from both then includes the energy of that move. A site that has no such form, as one that traps nothing, has no value. Two sites that lead to one form count once. The methods share their sites, so they can agree on a difference that is only the sites' scatter. At 30 sites of ten such defects in three compositions, r²SCAN's search was repeated with up to twice the starts and other random shakes. Of their 55 forms, 51 kept their energy within 0.05 eV. The other four differed by 0.3 to 0.5 eV (20 to 35% of r²SCAN's mean gap), two each way, so a search can miss a lower form. In cells four times as large, relaxed again in r²SCAN at the lower cutoff and with no new search, 55 formation energies moved by 0.13 eV, and 39 levels by 0.12 (root mean squares; both about 9% of that gap). Those of charged added O, of two holes and of two trapped electrons moved by up to 0.5. At the same structures, 16 r²SCAN levels differed in VASP by 0.04 eV, and 47 formation energies by 0.08 (root mean squares; 3 and 6% of that gap). From each method's conduction edge, 27 two-electron levels of added O, and of N, F or Cl in an O's place, lay on average 0.60 eV higher in r²SCAN than in the RPA with G₀W₀'s edge, and 0.42 higher in HSE06 (20 and 14% of G₀W₀'s gap). DD-PBE0's and HISS's differed from the RPA's by 2 and 4% of it (root mean squares). No energy or level of this defect in an amorphous film was compared with a measurement, so those and their trends with composition are unchecked. We found no sound measured energy of a peroxide of In, Ga or Zn. In crystals, the enthalpies of making Li₂O₂, SrO₂ and BaO₂ from their metals' oxides and O₂ were compared with measured ones, at 298 K and with r²SCAN's harmonic modes. HSE06's were too high by 0.29 eV for each added O (a root mean square; 49% of their size), which misses our bar of 0.2 eV, DD-PBE0's by 49%, HISS's by 41% and r²SCAN's by 27%. HSE06's changes between metals were off by 17% of the measured changes, within our bar of 50%. HSE06's gap of amorphous InGaZnO₄ is 21% under measured ones, and DD-PBE0's and HISS's are 8 to 9% over."], "members": [{"member": "In:Ga:Zn = 2:0:1, cooled at 30 K/ps", "note": "Over 7 of 8 sites, with a standard error of about 0.09. Hops were searched at 8 sites, which lets a form settle lower.", "r²SCAN": -0.21, "HSE06": -0.42, "DD-PBE0": -0.71, "HISS": -0.91, "HSE06, relaxed": -0.44}, {"member": "In:Ga:Zn = 2:1:1, cooled at 10 K/ps", "note": "Over 8 of 8 sites, with a standard error of about 0.10. Hops were searched at 8 sites, which lets a form settle lower.", "r²SCAN": -0.35, "HSE06": -0.49, "DD-PBE0": -0.86, "HISS": -0.9, "HSE06, relaxed": -0.53}, {"member": "In:Ga:Zn = 2:3:1, cooled at 10 K/ps", "note": "Over 7 of 8 sites, with a standard error of about 0.06. Hops were searched at 8 sites, which lets a form settle lower.", "r²SCAN": -0.46, "HSE06": -0.67, "DD-PBE0": -1.11, "HISS": -1.12, "HSE06, relaxed": -0.71}], "agreement": {"margin": 0.14, "all methods": {"on_each_member's_sign": {"agree": 3, "disagree": 0}, "on_each_pair's_order": {"agree": 1, "disagree": 0, "too_close_to_tell": 2}}, "HSE06 against r²SCAN": {"on_each_member's_sign": {"agree": 3, "disagree": 0}, "on_each_pair's_order": {"agree": 1, "disagree": 0, "too_close_to_tell": 2}, "mean_difference": -0.187, "mean_absolute_difference_as_percent_of_the_mean_size": 54.9, "mean_absolute_difference_in_changes_between_members_as_percent_of_their_mean_size": 28.0}, "DD-PBE0 against r²SCAN": {"on_each_member's_sign": {"agree": 3, "disagree": 0}, "on_each_pair's_order": {"agree": 1, "disagree": 0, "too_close_to_tell": 2}, "mean_difference": -0.553, "mean_absolute_difference_as_percent_of_the_mean_size": 162.7, "mean_absolute_difference_in_changes_between_members_as_percent_of_their_mean_size": 60.0}, "HISS against r²SCAN": {"on_each_member's_sign": {"agree": 3, "disagree": 0}, "on_each_pair's_order": {"agree": 1, "disagree": 0, "too_close_to_tell": 2}, "mean_difference": -0.637, "mean_absolute_difference_as_percent_of_the_mean_size": 187.3, "mean_absolute_difference_in_changes_between_members_as_percent_of_their_mean_size": 60.0}, "HSE06, relaxed against r²SCAN": {"on_each_member's_sign": {"agree": 3, "disagree": 0}, "on_each_pair's_order": {"agree": 1, "disagree": 0, "too_close_to_tell": 2}, "mean_difference": -0.22, "mean_absolute_difference_as_percent_of_the_mean_size": 64.7, "mean_absolute_difference_in_changes_between_members_as_percent_of_their_mean_size": 28.0}}}, {"quantity": "the mean over sites of the level (0/−1) from the conduction edge, in eV", "methods_and_checks": ["Plane-wave PAW DFT in our DFT code, in periodic amorphous cells of about 72 metal atoms that a learned potential quenched and r²SCAN relaxed. r²SCAN found the structures, and the hybrids are single points there. DD-PBE0 has 1/ε∞ of exact exchange, and HISS is a double range-separated hybrid. Each site is an O that was chosen beside its cell's widest void. \"HSE06, relaxed\" is no single point, but has each structure converged again in HSE06. At each charge DFT relaxed starting structures about the site. Where a first round of those gave a form of the wanted sort, with an even number of electrons, a learned potential proposed more. The lowest form of that sort was taken, which needn't be the lowest in the cell. Where hops were searched, it then settled, step by step, into any lower minimum that it reaches with its charge kept, either over less than 0.2 eV or, if that minimum is no hop away, by a way no higher than its lowest hop. The film wasn't annealed about it. The two added O stay bonded: as a molecule at 0, a superoxide at −1 and a peroxide at −2. Unlike other even forms, the molecule was relaxed with spin, as a triplet, and has to keep at least 1.4 of its spin of 2 on its own atoms. Two separate added O may lie lower, and so may the charge −4, as two oxide ions. The first starts lay within about 3.5 Å of the chosen O, and were followed wherever they relaxed to. No dispersion correction was added, which would lower a molecule's energy in the film. Its turning and rattling are treated as harmonic vibrations, which is crude in a wide void. A formation energy has the Fermi level at the same method's conduction edge, counts O from ½O₂ at rest, and has Kumagai and Oba's correction for a charge's images. A level (q/q′) is the Fermi level at which those charges' lowest forms tie. Unless they say otherwise, levels are counted from the same method's conduction edge in the perfect cell, with its atoms at rest, so a positive one is in the band. The valence edge is that cell's highest filled level, and a level under it means that the holes would rather be in the band. Two charges' forms may lie at different places, and what is calculated from both then includes the energy of that move. A site that has no such form, as one that traps nothing, has no value. Two sites that lead to one form count once. The methods share their sites, so they can agree on a difference that is only the sites' scatter. At 30 sites of ten such defects in three compositions, r²SCAN's search was repeated with up to twice the starts and other random shakes. Of their 55 forms, 51 kept their energy within 0.05 eV. The other four differed by 0.3 to 0.5 eV (20 to 35% of r²SCAN's mean gap), two each way, so a search can miss a lower form. In cells four times as large, relaxed again in r²SCAN at the lower cutoff and with no new search, 55 formation energies moved by 0.13 eV, and 39 levels by 0.12 (root mean squares; both about 9% of that gap). Those of charged added O, of two holes and of two trapped electrons moved by up to 0.5. At the same structures, 16 r²SCAN levels differed in VASP by 0.04 eV, and 47 formation energies by 0.08 (root mean squares; 3 and 6% of that gap). From each method's conduction edge, 27 two-electron levels of added O, and of N, F or Cl in an O's place, lay on average 0.60 eV higher in r²SCAN than in the RPA with G₀W₀'s edge, and 0.42 higher in HSE06 (20 and 14% of G₀W₀'s gap). DD-PBE0's and HISS's differed from the RPA's by 2 and 4% of it (root mean squares). No energy or level of this defect in an amorphous film was compared with a measurement, so those and their trends with composition are unchecked. We found no sound measured energy of a peroxide of In, Ga or Zn. In crystals, the enthalpies of making Li₂O₂, SrO₂ and BaO₂ from their metals' oxides and O₂ were compared with measured ones, at 298 K and with r²SCAN's harmonic modes. HSE06's were too high by 0.29 eV for each added O (a root mean square; 49% of their size), which misses our bar of 0.2 eV, DD-PBE0's by 49%, HISS's by 41% and r²SCAN's by 27%. HSE06's changes between metals were off by 17% of the measured changes, within our bar of 50%. HSE06's gap of amorphous InGaZnO₄ is 21% under measured ones, and DD-PBE0's and HISS's are 8 to 9% over."], "members": [{"member": "In:Ga:Zn = 2:0:1, cooled at 30 K/ps", "note": "Over 7 of 8 sites, with a standard error of about 0.10. Hops were searched at 8 sites, which lets a form settle lower.", "r²SCAN": -0.32, "HSE06": -0.58, "DD-PBE0": -0.87, "HISS": -1.11, "HSE06, relaxed": -0.6}, {"member": "In:Ga:Zn = 2:1:1, cooled at 10 K/ps", "note": "Over 8 of 8 sites, with a standard error of about 0.11. Hops were searched at 8 sites, which lets a form settle lower.", "r²SCAN": -0.37, "HSE06": -0.56, "DD-PBE0": -0.93, "HISS": -1.0, "HSE06, relaxed": -0.59}, {"member": "In:Ga:Zn = 2:3:1, cooled at 10 K/ps", "note": "Over 7 of 8 sites, with a standard error of about 0.08. Hops were searched at 8 sites, which lets a form settle lower.", "r²SCAN": -0.38, "HSE06": -0.6, "DD-PBE0": -1.05, "HISS": -1.12, "HSE06, relaxed": -0.65}], "agreement": {"margin": 0.15, "all methods": {"on_each_member's_sign": {"agree": 3, "disagree": 0}, "on_each_pair's_order": {"agree": 0, "disagree": 0, "too_close_to_tell": 3}}, "HSE06 against r²SCAN": {"on_each_member's_sign": {"agree": 3, "disagree": 0}, "on_each_pair's_order": {"agree": 0, "disagree": 0, "too_close_to_tell": 3}, "mean_difference": -0.223, "mean_absolute_difference_as_percent_of_the_mean_size": 62.6, "mean_absolute_difference_in_changes_between_members_as_percent_of_their_mean_size": null}, "DD-PBE0 against r²SCAN": {"on_each_member's_sign": {"agree": 3, "disagree": 0}, "on_each_pair's_order": {"agree": 0, "disagree": 0, "too_close_to_tell": 3}, "mean_difference": -0.593, "mean_absolute_difference_as_percent_of_the_mean_size": 166.4, "mean_absolute_difference_in_changes_between_members_as_percent_of_their_mean_size": null}, "HISS against r²SCAN": {"on_each_member's_sign": {"agree": 3, "disagree": 0}, "on_each_pair's_order": {"agree": 0, "disagree": 0, "too_close_to_tell": 3}, "mean_difference": -0.72, "mean_absolute_difference_as_percent_of_the_mean_size": 201.9, "mean_absolute_difference_in_changes_between_members_as_percent_of_their_mean_size": null}, "HSE06, relaxed against r²SCAN": {"on_each_member's_sign": {"agree": 3, "disagree": 0}, "on_each_pair's_order": {"agree": 0, "disagree": 0, "too_close_to_tell": 3}, "mean_difference": -0.257, "mean_absolute_difference_as_percent_of_the_mean_size": 72.0, "mean_absolute_difference_in_changes_between_members_as_percent_of_their_mean_size": null}}}, {"quantity": "the mean over sites of the level (−1/−2) from the conduction edge, in eV", "methods_and_checks": ["Plane-wave PAW DFT in our DFT code, in periodic amorphous cells of about 72 metal atoms that a learned potential quenched and r²SCAN relaxed. r²SCAN found the structures, and the hybrids are single points there. DD-PBE0 has 1/ε∞ of exact exchange, and HISS is a double range-separated hybrid. Each site is an O that was chosen beside its cell's widest void. \"HSE06, relaxed\" is no single point, but has each structure converged again in HSE06. At each charge DFT relaxed starting structures about the site. Where a first round of those gave a form of the wanted sort, with an even number of electrons, a learned potential proposed more. The lowest form of that sort was taken, which needn't be the lowest in the cell. Where hops were searched, it then settled, step by step, into any lower minimum that it reaches with its charge kept, either over less than 0.2 eV or, if that minimum is no hop away, by a way no higher than its lowest hop. The film wasn't annealed about it. The two added O stay bonded: as a molecule at 0, a superoxide at −1 and a peroxide at −2. Unlike other even forms, the molecule was relaxed with spin, as a triplet, and has to keep at least 1.4 of its spin of 2 on its own atoms. Two separate added O may lie lower, and so may the charge −4, as two oxide ions. The first starts lay within about 3.5 Å of the chosen O, and were followed wherever they relaxed to. No dispersion correction was added, which would lower a molecule's energy in the film. Its turning and rattling are treated as harmonic vibrations, which is crude in a wide void. A formation energy has the Fermi level at the same method's conduction edge, counts O from ½O₂ at rest, and has Kumagai and Oba's correction for a charge's images. A level (q/q′) is the Fermi level at which those charges' lowest forms tie. Unless they say otherwise, levels are counted from the same method's conduction edge in the perfect cell, with its atoms at rest, so a positive one is in the band. The valence edge is that cell's highest filled level, and a level under it means that the holes would rather be in the band. Two charges' forms may lie at different places, and what is calculated from both then includes the energy of that move. A site that has no such form, as one that traps nothing, has no value. Two sites that lead to one form count once. The methods share their sites, so they can agree on a difference that is only the sites' scatter. At 30 sites of ten such defects in three compositions, r²SCAN's search was repeated with up to twice the starts and other random shakes. Of their 55 forms, 51 kept their energy within 0.05 eV. The other four differed by 0.3 to 0.5 eV (20 to 35% of r²SCAN's mean gap), two each way, so a search can miss a lower form. In cells four times as large, relaxed again in r²SCAN at the lower cutoff and with no new search, 55 formation energies moved by 0.13 eV, and 39 levels by 0.12 (root mean squares; both about 9% of that gap). Those of charged added O, of two holes and of two trapped electrons moved by up to 0.5. At the same structures, 16 r²SCAN levels differed in VASP by 0.04 eV, and 47 formation energies by 0.08 (root mean squares; 3 and 6% of that gap). From each method's conduction edge, 27 two-electron levels of added O, and of N, F or Cl in an O's place, lay on average 0.60 eV higher in r²SCAN than in the RPA with G₀W₀'s edge, and 0.42 higher in HSE06 (20 and 14% of G₀W₀'s gap). DD-PBE0's and HISS's differed from the RPA's by 2 and 4% of it (root mean squares). No energy or level of this defect in an amorphous film was compared with a measurement, so those and their trends with composition are unchecked. We found no sound measured energy of a peroxide of In, Ga or Zn. In crystals, the enthalpies of making Li₂O₂, SrO₂ and BaO₂ from their metals' oxides and O₂ were compared with measured ones, at 298 K and with r²SCAN's harmonic modes. HSE06's were too high by 0.29 eV for each added O (a root mean square; 49% of their size), which misses our bar of 0.2 eV, DD-PBE0's by 49%, HISS's by 41% and r²SCAN's by 27%. HSE06's changes between metals were off by 17% of the measured changes, within our bar of 50%. HSE06's gap of amorphous InGaZnO₄ is 21% under measured ones, and DD-PBE0's and HISS's are 8 to 9% over."], "members": [{"member": "In:Ga:Zn = 2:0:1, cooled at 30 K/ps", "note": "Over 7 of 8 sites, with a standard error of about 0.14. Hops were searched at 8 sites, which lets a form settle lower.", "r²SCAN": -0.1, "HSE06": -0.26, "DD-PBE0": -0.55, "HISS": -0.7, "HSE06, relaxed": -0.28}, {"member": "In:Ga:Zn = 2:1:1, cooled at 10 K/ps", "note": "Over 8 of 8 sites, with a standard error of about 0.14. Hops were searched at 8 sites, which lets a form settle lower.", "r²SCAN": -0.33, "HSE06": -0.42, "DD-PBE0": -0.78, "HISS": -0.79, "HSE06, relaxed": -0.46}, {"member": "In:Ga:Zn = 2:3:1, cooled at 10 K/ps", "note": "Over 8 of 8 sites, with a standard error of about 0.09. Hops were searched at 8 sites, which lets a form settle lower.", "r²SCAN": -0.52, "HSE06": -0.72, "DD-PBE0": -1.14, "HISS": -1.11, "HSE06, relaxed": -0.75}], "agreement": {"margin": 0.2, "all methods": {"on_each_member's_sign": {"agree": 2, "disagree": 0, "too_close_to_tell": 1}, "on_each_pair's_order": {"agree": 1, "disagree": 0, "too_close_to_tell": 2}}, "HSE06 against r²SCAN": {"on_each_member's_sign": {"agree": 2, "disagree": 0, "too_close_to_tell": 1}, "on_each_pair's_order": {"agree": 1, "disagree": 0, "too_close_to_tell": 2}, "mean_difference": -0.15, "mean_absolute_difference_as_percent_of_the_mean_size": 47.4, "mean_absolute_difference_in_changes_between_members_as_percent_of_their_mean_size": 26.2}, "DD-PBE0 against r²SCAN": {"on_each_member's_sign": {"agree": 2, "disagree": 0, "too_close_to_tell": 1}, "on_each_pair's_order": {"agree": 2, "disagree": 0, "too_close_to_tell": 1}, "mean_difference": -0.507, "mean_absolute_difference_as_percent_of_the_mean_size": 160.0, "mean_absolute_difference_in_changes_between_members_as_percent_of_their_mean_size": 40.5}, "HISS against r²SCAN": {"on_each_member's_sign": {"agree": 2, "disagree": 0, "too_close_to_tell": 1}, "on_each_pair's_order": {"agree": 1, "disagree": 0, "too_close_to_tell": 2}, "mean_difference": -0.55, "mean_absolute_difference_as_percent_of_the_mean_size": 173.7, "mean_absolute_difference_in_changes_between_members_as_percent_of_their_mean_size": 33.3}, "HSE06, relaxed against r²SCAN": {"on_each_member's_sign": {"agree": 2, "disagree": 0, "too_close_to_tell": 1}, "on_each_pair's_order": {"agree": 1, "disagree": 0, "too_close_to_tell": 2}, "mean_difference": -0.18, "mean_absolute_difference_as_percent_of_the_mean_size": 56.8, "mean_absolute_difference_in_changes_between_members_as_percent_of_their_mean_size": 23.8}}}, {"quantity": "the mean over sites of the correlation energy U, which is the second electron's level less the first's, in eV", "methods_and_checks": ["Plane-wave PAW DFT in our DFT code, in periodic amorphous cells of about 72 metal atoms that a learned potential quenched and r²SCAN relaxed. r²SCAN found the structures, and the hybrids are single points there. DD-PBE0 has 1/ε∞ of exact exchange, and HISS is a double range-separated hybrid. Each site is an O that was chosen beside its cell's widest void. \"HSE06, relaxed\" is no single point, but has each structure converged again in HSE06. At each charge DFT relaxed starting structures about the site. Where a first round of those gave a form of the wanted sort, with an even number of electrons, a learned potential proposed more. The lowest form of that sort was taken, which needn't be the lowest in the cell. Where hops were searched, it then settled, step by step, into any lower minimum that it reaches with its charge kept, either over less than 0.2 eV or, if that minimum is no hop away, by a way no higher than its lowest hop. The film wasn't annealed about it. The two added O stay bonded: as a molecule at 0, a superoxide at −1 and a peroxide at −2. Unlike other even forms, the molecule was relaxed with spin, as a triplet, and has to keep at least 1.4 of its spin of 2 on its own atoms. Two separate added O may lie lower, and so may the charge −4, as two oxide ions. The first starts lay within about 3.5 Å of the chosen O, and were followed wherever they relaxed to. No dispersion correction was added, which would lower a molecule's energy in the film. Its turning and rattling are treated as harmonic vibrations, which is crude in a wide void. A formation energy has the Fermi level at the same method's conduction edge, counts O from ½O₂ at rest, and has Kumagai and Oba's correction for a charge's images. A level (q/q′) is the Fermi level at which those charges' lowest forms tie. Unless they say otherwise, levels are counted from the same method's conduction edge in the perfect cell, with its atoms at rest, so a positive one is in the band. The valence edge is that cell's highest filled level, and a level under it means that the holes would rather be in the band. Two charges' forms may lie at different places, and what is calculated from both then includes the energy of that move. A site that has no such form, as one that traps nothing, has no value. Two sites that lead to one form count once. The methods share their sites, so they can agree on a difference that is only the sites' scatter. At 30 sites of ten such defects in three compositions, r²SCAN's search was repeated with up to twice the starts and other random shakes. Of their 55 forms, 51 kept their energy within 0.05 eV. The other four differed by 0.3 to 0.5 eV (20 to 35% of r²SCAN's mean gap), two each way, so a search can miss a lower form. In cells four times as large, relaxed again in r²SCAN at the lower cutoff and with no new search, 55 formation energies moved by 0.13 eV, and 39 levels by 0.12 (root mean squares; both about 9% of that gap). Those of charged added O, of two holes and of two trapped electrons moved by up to 0.5. At the same structures, 16 r²SCAN levels differed in VASP by 0.04 eV, and 47 formation energies by 0.08 (root mean squares; 3 and 6% of that gap). From each method's conduction edge, 27 two-electron levels of added O, and of N, F or Cl in an O's place, lay on average 0.60 eV higher in r²SCAN than in the RPA with G₀W₀'s edge, and 0.42 higher in HSE06 (20 and 14% of G₀W₀'s gap). DD-PBE0's and HISS's differed from the RPA's by 2 and 4% of it (root mean squares). No energy or level of this defect in an amorphous film was compared with a measurement, so those and their trends with composition are unchecked. We found no sound measured energy of a peroxide of In, Ga or Zn. In crystals, the enthalpies of making Li₂O₂, SrO₂ and BaO₂ from their metals' oxides and O₂ were compared with measured ones, at 298 K and with r²SCAN's harmonic modes. HSE06's were too high by 0.29 eV for each added O (a root mean square; 49% of their size), which misses our bar of 0.2 eV, DD-PBE0's by 49%, HISS's by 41% and r²SCAN's by 27%. HSE06's changes between metals were off by 17% of the measured changes, within our bar of 50%. HSE06's gap of amorphous InGaZnO₄ is 21% under measured ones, and DD-PBE0's and HISS's are 8 to 9% over."], "members": [{"member": "In:Ga:Zn = 2:0:1, cooled at 30 K/ps", "note": "Over 7 of 8 sites, with a standard error of about 0.16. Hops were searched at 8 sites, which lets a form settle lower.", "r²SCAN": 0.22, "HSE06": 0.32, "DD-PBE0": 0.32, "HISS": 0.41, "HSE06, relaxed": 0.32}, {"member": "In:Ga:Zn = 2:1:1, cooled at 10 K/ps", "note": "Over 8 of 8 sites, with a standard error of about 0.16. Hops were searched at 8 sites, which lets a form settle lower.", "r²SCAN": 0.04, "HSE06": 0.14, "DD-PBE0": 0.15, "HISS": 0.21, "HSE06, relaxed": 0.13}, {"member": "In:Ga:Zn = 2:3:1, cooled at 10 K/ps", "note": "Over 7 of 8 sites, with a standard error of about 0.14. Hops were searched at 8 sites, which lets a form settle lower.", "r²SCAN": -0.16, "HSE06": -0.14, "DD-PBE0": -0.12, "HISS": -0.01, "HSE06, relaxed": -0.13}], "agreement": {"margin": 0.23, "all methods": {"on_each_member's_sign": {"agree": 0, "disagree": 0, "too_close_to_tell": 3}, "on_each_pair's_order": {"agree": 1, "disagree": 0, "too_close_to_tell": 2}}, "HSE06 against r²SCAN": {"on_each_member's_sign": {"agree": 0, "disagree": 0, "too_close_to_tell": 3}, "on_each_pair's_order": {"agree": 1, "disagree": 0, "too_close_to_tell": 2}, "mean_difference": 0.0733, "mean_absolute_difference_as_percent_of_the_mean_size": null, "mean_absolute_difference_in_changes_between_members_as_percent_of_their_mean_size": 21.1}, "DD-PBE0 against r²SCAN": {"on_each_member's_sign": {"agree": 0, "disagree": 0, "too_close_to_tell": 3}, "on_each_pair's_order": {"agree": 1, "disagree": 0, "too_close_to_tell": 2}, "mean_difference": 0.0833, "mean_absolute_difference_as_percent_of_the_mean_size": null, "mean_absolute_difference_in_changes_between_members_as_percent_of_their_mean_size": 18.4}, "HISS against r²SCAN": {"on_each_member's_sign": {"agree": 0, "disagree": 0, "too_close_to_tell": 3}, "on_each_pair's_order": {"agree": 1, "disagree": 0, "too_close_to_tell": 2}, "mean_difference": 0.17, "mean_absolute_difference_as_percent_of_the_mean_size": null, "mean_absolute_difference_in_changes_between_members_as_percent_of_their_mean_size": 10.5}, "HSE06, relaxed against r²SCAN": {"on_each_member's_sign": {"agree": 0, "disagree": 0, "too_close_to_tell": 3}, "on_each_pair's_order": {"agree": 1, "disagree": 0, "too_close_to_tell": 2}, "mean_difference": 0.0733, "mean_absolute_difference_as_percent_of_the_mean_size": null, "mean_absolute_difference_in_changes_between_members_as_percent_of_their_mean_size": 18.4}}}, {"quantity": "the mean over sites of the formation energy at charge 0, in eV", "methods_and_checks": ["Plane-wave PAW DFT in our DFT code, in periodic amorphous cells of about 72 metal atoms that a learned potential quenched and r²SCAN relaxed. r²SCAN found the structures, and the hybrids are single points there. DD-PBE0 has 1/ε∞ of exact exchange, and HISS is a double range-separated hybrid. Each site is an O that was chosen beside its cell's widest void. \"HSE06, relaxed\" is no single point, but has each structure converged again in HSE06. At each charge DFT relaxed starting structures about the site. Where a first round of those gave a form of the wanted sort, with an even number of electrons, a learned potential proposed more. The lowest form of that sort was taken, which needn't be the lowest in the cell. Where hops were searched, it then settled, step by step, into any lower minimum that it reaches with its charge kept, either over less than 0.2 eV or, if that minimum is no hop away, by a way no higher than its lowest hop. The film wasn't annealed about it. The two added O stay bonded: as a molecule at 0, a superoxide at −1 and a peroxide at −2. Unlike other even forms, the molecule was relaxed with spin, as a triplet, and has to keep at least 1.4 of its spin of 2 on its own atoms. Two separate added O may lie lower, and so may the charge −4, as two oxide ions. The first starts lay within about 3.5 Å of the chosen O, and were followed wherever they relaxed to. No dispersion correction was added, which would lower a molecule's energy in the film. Its turning and rattling are treated as harmonic vibrations, which is crude in a wide void. A formation energy has the Fermi level at the same method's conduction edge, counts O from ½O₂ at rest, and has Kumagai and Oba's correction for a charge's images. A level (q/q′) is the Fermi level at which those charges' lowest forms tie. Unless they say otherwise, levels are counted from the same method's conduction edge in the perfect cell, with its atoms at rest, so a positive one is in the band. The valence edge is that cell's highest filled level, and a level under it means that the holes would rather be in the band. Two charges' forms may lie at different places, and what is calculated from both then includes the energy of that move. A site that has no such form, as one that traps nothing, has no value. Two sites that lead to one form count once. The methods share their sites, so they can agree on a difference that is only the sites' scatter. At 30 sites of ten such defects in three compositions, r²SCAN's search was repeated with up to twice the starts and other random shakes. Of their 55 forms, 51 kept their energy within 0.05 eV. The other four differed by 0.3 to 0.5 eV (20 to 35% of r²SCAN's mean gap), two each way, so a search can miss a lower form. In cells four times as large, relaxed again in r²SCAN at the lower cutoff and with no new search, 55 formation energies moved by 0.13 eV, and 39 levels by 0.12 (root mean squares; both about 9% of that gap). Those of charged added O, of two holes and of two trapped electrons moved by up to 0.5. At the same structures, 16 r²SCAN levels differed in VASP by 0.04 eV, and 47 formation energies by 0.08 (root mean squares; 3 and 6% of that gap). From each method's conduction edge, 27 two-electron levels of added O, and of N, F or Cl in an O's place, lay on average 0.60 eV higher in r²SCAN than in the RPA with G₀W₀'s edge, and 0.42 higher in HSE06 (20 and 14% of G₀W₀'s gap). DD-PBE0's and HISS's differed from the RPA's by 2 and 4% of it (root mean squares). No energy or level of this defect in an amorphous film was compared with a measurement, so those and their trends with composition are unchecked. We found no sound measured energy of a peroxide of In, Ga or Zn. In crystals, the enthalpies of making Li₂O₂, SrO₂ and BaO₂ from their metals' oxides and O₂ were compared with measured ones, at 298 K and with r²SCAN's harmonic modes. HSE06's were too high by 0.29 eV for each added O (a root mean square; 49% of their size), which misses our bar of 0.2 eV, DD-PBE0's by 49%, HISS's by 41% and r²SCAN's by 27%. HSE06's changes between metals were off by 17% of the measured changes, within our bar of 50%. HSE06's gap of amorphous InGaZnO₄ is 21% under measured ones, and DD-PBE0's and HISS's are 8 to 9% over."], "members": [{"member": "In:Ga:Zn = 2:0:1, cooled at 30 K/ps", "note": "Over 8 of 8 sites, with a standard error of about 0.12. Hops were searched at 8 sites, which lets a form settle lower.", "r²SCAN": 0.8, "HSE06": 1.31, "DD-PBE0": 1.3, "HISS": 1.23, "HSE06, relaxed": 1.29}, {"member": "In:Ga:Zn = 2:1:1, cooled at 10 K/ps", "note": "Over 8 of 8 sites, with a standard error of about 0.18. Hops were searched at 8 sites, which lets a form settle lower.", "r²SCAN": 0.62, "HSE06": 1.06, "DD-PBE0": 1.04, "HISS": 0.97, "HSE06, relaxed": 1.04}, {"member": "In:Ga:Zn = 2:3:1, cooled at 10 K/ps", "note": "Over 7 of 8 sites, with a standard error of about 0.15. Hops were searched at 8 sites, which lets a form settle lower.", "r²SCAN": 0.6, "HSE06": 1.04, "DD-PBE0": 1.03, "HISS": 1.0, "HSE06, relaxed": 1.03}], "agreement": {"margin": 0.25, "all methods": {"on_each_member's_sign": {"agree": 3, "disagree": 0}, "on_each_pair's_order": {"agree": 0, "disagree": 0, "too_close_to_tell": 3}}, "HSE06 against r²SCAN": {"on_each_member's_sign": {"agree": 3, "disagree": 0}, "on_each_pair's_order": {"agree": 0, "disagree": 0, "too_close_to_tell": 3}, "mean_difference": 0.463, "mean_absolute_difference_as_percent_of_the_mean_size": 68.8, "mean_absolute_difference_in_changes_between_members_as_percent_of_their_mean_size": null}, "DD-PBE0 against r²SCAN": {"on_each_member's_sign": {"agree": 3, "disagree": 0}, "on_each_pair's_order": {"agree": 0, "disagree": 0, "too_close_to_tell": 3}, "mean_difference": 0.45, "mean_absolute_difference_as_percent_of_the_mean_size": 66.8, "mean_absolute_difference_in_changes_between_members_as_percent_of_their_mean_size": null}, "HISS against r²SCAN": {"on_each_member's_sign": {"agree": 3, "disagree": 0}, "on_each_pair's_order": {"agree": 0, "disagree": 0, "too_close_to_tell": 3}, "mean_difference": 0.393, "mean_absolute_difference_as_percent_of_the_mean_size": 58.4, "mean_absolute_difference_in_changes_between_members_as_percent_of_their_mean_size": null}, "HSE06, relaxed against r²SCAN": {"on_each_member's_sign": {"agree": 3, "disagree": 0}, "on_each_pair's_order": {"agree": 0, "disagree": 0, "too_close_to_tell": 3}, "mean_difference": 0.447, "mean_absolute_difference_as_percent_of_the_mean_size": 66.3, "mean_absolute_difference_in_changes_between_members_as_percent_of_their_mean_size": null}}}, {"quantity": "the mean over sites of the formation energy at charge −1, in eV", "methods_and_checks": ["Plane-wave PAW DFT in our DFT code, in periodic amorphous cells of about 72 metal atoms that a learned potential quenched and r²SCAN relaxed. r²SCAN found the structures, and the hybrids are single points there. DD-PBE0 has 1/ε∞ of exact exchange, and HISS is a double range-separated hybrid. Each site is an O that was chosen beside its cell's widest void. \"HSE06, relaxed\" is no single point, but has each structure converged again in HSE06. At each charge DFT relaxed starting structures about the site. Where a first round of those gave a form of the wanted sort, with an even number of electrons, a learned potential proposed more. The lowest form of that sort was taken, which needn't be the lowest in the cell. Where hops were searched, it then settled, step by step, into any lower minimum that it reaches with its charge kept, either over less than 0.2 eV or, if that minimum is no hop away, by a way no higher than its lowest hop. The film wasn't annealed about it. The two added O stay bonded: as a molecule at 0, a superoxide at −1 and a peroxide at −2. Unlike other even forms, the molecule was relaxed with spin, as a triplet, and has to keep at least 1.4 of its spin of 2 on its own atoms. Two separate added O may lie lower, and so may the charge −4, as two oxide ions. The first starts lay within about 3.5 Å of the chosen O, and were followed wherever they relaxed to. No dispersion correction was added, which would lower a molecule's energy in the film. Its turning and rattling are treated as harmonic vibrations, which is crude in a wide void. A formation energy has the Fermi level at the same method's conduction edge, counts O from ½O₂ at rest, and has Kumagai and Oba's correction for a charge's images. A level (q/q′) is the Fermi level at which those charges' lowest forms tie. Unless they say otherwise, levels are counted from the same method's conduction edge in the perfect cell, with its atoms at rest, so a positive one is in the band. The valence edge is that cell's highest filled level, and a level under it means that the holes would rather be in the band. Two charges' forms may lie at different places, and what is calculated from both then includes the energy of that move. A site that has no such form, as one that traps nothing, has no value. Two sites that lead to one form count once. The methods share their sites, so they can agree on a difference that is only the sites' scatter. At 30 sites of ten such defects in three compositions, r²SCAN's search was repeated with up to twice the starts and other random shakes. Of their 55 forms, 51 kept their energy within 0.05 eV. The other four differed by 0.3 to 0.5 eV (20 to 35% of r²SCAN's mean gap), two each way, so a search can miss a lower form. In cells four times as large, relaxed again in r²SCAN at the lower cutoff and with no new search, 55 formation energies moved by 0.13 eV, and 39 levels by 0.12 (root mean squares; both about 9% of that gap). Those of charged added O, of two holes and of two trapped electrons moved by up to 0.5. At the same structures, 16 r²SCAN levels differed in VASP by 0.04 eV, and 47 formation energies by 0.08 (root mean squares; 3 and 6% of that gap). From each method's conduction edge, 27 two-electron levels of added O, and of N, F or Cl in an O's place, lay on average 0.60 eV higher in r²SCAN than in the RPA with G₀W₀'s edge, and 0.42 higher in HSE06 (20 and 14% of G₀W₀'s gap). DD-PBE0's and HISS's differed from the RPA's by 2 and 4% of it (root mean squares). No energy or level of this defect in an amorphous film was compared with a measurement, so those and their trends with composition are unchecked. We found no sound measured energy of a peroxide of In, Ga or Zn. In crystals, the enthalpies of making Li₂O₂, SrO₂ and BaO₂ from their metals' oxides and O₂ were compared with measured ones, at 298 K and with r²SCAN's harmonic modes. HSE06's were too high by 0.29 eV for each added O (a root mean square; 49% of their size), which misses our bar of 0.2 eV, DD-PBE0's by 49%, HISS's by 41% and r²SCAN's by 27%. HSE06's changes between metals were off by 17% of the measured changes, within our bar of 50%. HSE06's gap of amorphous InGaZnO₄ is 21% under measured ones, and DD-PBE0's and HISS's are 8 to 9% over."], "members": [{"member": "In:Ga:Zn = 2:0:1, cooled at 30 K/ps", "note": "Over 7 of 8 sites, with a standard error of about 0.16. Hops were searched at 8 sites, which lets a form settle lower.", "r²SCAN": 0.46, "HSE06": 0.75, "DD-PBE0": 0.45, "HISS": 0.15, "HSE06, relaxed": 0.69}, {"member": "In:Ga:Zn = 2:1:1, cooled at 10 K/ps", "note": "Over 8 of 8 sites, with a standard error of about 0.11. Hops were searched at 8 sites, which lets a form settle lower.", "r²SCAN": 0.24, "HSE06": 0.5, "DD-PBE0": 0.11, "HISS": -0.04, "HSE06, relaxed": 0.45}, {"member": "In:Ga:Zn = 2:3:1, cooled at 10 K/ps", "note": "Over 8 of 8 sites, with a standard error of about 0.13. Hops were searched at 8 sites, which lets a form settle lower.", "r²SCAN": 0.25, "HSE06": 0.47, "DD-PBE0": 0.01, "HISS": -0.09, "HSE06, relaxed": 0.41}], "agreement": {"margin": 0.23, "all methods": {"on_each_member's_sign": {"agree": 0, "disagree": 0, "too_close_to_tell": 3}, "on_each_pair's_order": {"agree": 0, "disagree": 0, "too_close_to_tell": 3}}, "HSE06 against r²SCAN": {"on_each_member's_sign": {"agree": 3, "disagree": 0}, "on_each_pair's_order": {"agree": 0, "disagree": 0, "too_close_to_tell": 3}, "mean_difference": 0.257, "mean_absolute_difference_as_percent_of_the_mean_size": 81.1, "mean_absolute_difference_in_changes_between_members_as_percent_of_their_mean_size": null}, "DD-PBE0 against r²SCAN": {"on_each_member's_sign": {"agree": 1, "disagree": 0, "too_close_to_tell": 2}, "on_each_pair's_order": {"agree": 0, "disagree": 0, "too_close_to_tell": 3}, "mean_difference": -0.127, "mean_absolute_difference_as_percent_of_the_mean_size": 40.0, "mean_absolute_difference_in_changes_between_members_as_percent_of_their_mean_size": null}, "HISS against r²SCAN": {"on_each_member's_sign": {"agree": 0, "disagree": 0, "too_close_to_tell": 3}, "on_each_pair's_order": {"agree": 0, "disagree": 0, "too_close_to_tell": 3}, "mean_difference": -0.31, "mean_absolute_difference_as_percent_of_the_mean_size": 97.9, "mean_absolute_difference_in_changes_between_members_as_percent_of_their_mean_size": null}, "HSE06, relaxed against r²SCAN": {"on_each_member's_sign": {"agree": 3, "disagree": 0}, "on_each_pair's_order": {"agree": 0, "disagree": 0, "too_close_to_tell": 3}, "mean_difference": 0.2, "mean_absolute_difference_as_percent_of_the_mean_size": 63.2, "mean_absolute_difference_in_changes_between_members_as_percent_of_their_mean_size": null}}}, {"quantity": "the mean over sites of the formation energy at charge −2, in eV", "methods_and_checks": ["Plane-wave PAW DFT in our DFT code, in periodic amorphous cells of about 72 metal atoms that a learned potential quenched and r²SCAN relaxed. r²SCAN found the structures, and the hybrids are single points there. DD-PBE0 has 1/ε∞ of exact exchange, and HISS is a double range-separated hybrid. Each site is an O that was chosen beside its cell's widest void. \"HSE06, relaxed\" is no single point, but has each structure converged again in HSE06. At each charge DFT relaxed starting structures about the site. Where a first round of those gave a form of the wanted sort, with an even number of electrons, a learned potential proposed more. The lowest form of that sort was taken, which needn't be the lowest in the cell. Where hops were searched, it then settled, step by step, into any lower minimum that it reaches with its charge kept, either over less than 0.2 eV or, if that minimum is no hop away, by a way no higher than its lowest hop. The film wasn't annealed about it. The two added O stay bonded: as a molecule at 0, a superoxide at −1 and a peroxide at −2. Unlike other even forms, the molecule was relaxed with spin, as a triplet, and has to keep at least 1.4 of its spin of 2 on its own atoms. Two separate added O may lie lower, and so may the charge −4, as two oxide ions. The first starts lay within about 3.5 Å of the chosen O, and were followed wherever they relaxed to. No dispersion correction was added, which would lower a molecule's energy in the film. Its turning and rattling are treated as harmonic vibrations, which is crude in a wide void. A formation energy has the Fermi level at the same method's conduction edge, counts O from ½O₂ at rest, and has Kumagai and Oba's correction for a charge's images. A level (q/q′) is the Fermi level at which those charges' lowest forms tie. Unless they say otherwise, levels are counted from the same method's conduction edge in the perfect cell, with its atoms at rest, so a positive one is in the band. The valence edge is that cell's highest filled level, and a level under it means that the holes would rather be in the band. Two charges' forms may lie at different places, and what is calculated from both then includes the energy of that move. A site that has no such form, as one that traps nothing, has no value. Two sites that lead to one form count once. The methods share their sites, so they can agree on a difference that is only the sites' scatter. At 30 sites of ten such defects in three compositions, r²SCAN's search was repeated with up to twice the starts and other random shakes. Of their 55 forms, 51 kept their energy within 0.05 eV. The other four differed by 0.3 to 0.5 eV (20 to 35% of r²SCAN's mean gap), two each way, so a search can miss a lower form. In cells four times as large, relaxed again in r²SCAN at the lower cutoff and with no new search, 55 formation energies moved by 0.13 eV, and 39 levels by 0.12 (root mean squares; both about 9% of that gap). Those of charged added O, of two holes and of two trapped electrons moved by up to 0.5. At the same structures, 16 r²SCAN levels differed in VASP by 0.04 eV, and 47 formation energies by 0.08 (root mean squares; 3 and 6% of that gap). From each method's conduction edge, 27 two-electron levels of added O, and of N, F or Cl in an O's place, lay on average 0.60 eV higher in r²SCAN than in the RPA with G₀W₀'s edge, and 0.42 higher in HSE06 (20 and 14% of G₀W₀'s gap). DD-PBE0's and HISS's differed from the RPA's by 2 and 4% of it (root mean squares). No energy or level of this defect in an amorphous film was compared with a measurement, so those and their trends with composition are unchecked. We found no sound measured energy of a peroxide of In, Ga or Zn. In crystals, the enthalpies of making Li₂O₂, SrO₂ and BaO₂ from their metals' oxides and O₂ were compared with measured ones, at 298 K and with r²SCAN's harmonic modes. HSE06's were too high by 0.29 eV for each added O (a root mean square; 49% of their size), which misses our bar of 0.2 eV, DD-PBE0's by 49%, HISS's by 41% and r²SCAN's by 27%. HSE06's changes between metals were off by 17% of the measured changes, within our bar of 50%. HSE06's gap of amorphous InGaZnO₄ is 21% under measured ones, and DD-PBE0's and HISS's are 8 to 9% over."], "members": [{"member": "In:Ga:Zn = 2:0:1, cooled at 30 K/ps", "note": "Over 7 of 8 sites, with a standard error of about 0.18. Hops were searched at 8 sites, which lets a form settle lower.", "r²SCAN": 0.36, "HSE06": 0.49, "DD-PBE0": -0.1, "HISS": -0.55, "HSE06, relaxed": 0.4}, {"member": "In:Ga:Zn = 2:1:1, cooled at 10 K/ps", "note": "Over 8 of 8 sites, with a standard error of about 0.12. Hops were searched at 8 sites, which lets a form settle lower.", "r²SCAN": -0.09, "HSE06": 0.08, "DD-PBE0": -0.67, "HISS": -0.83, "HSE06, relaxed": -0.01}, {"member": "In:Ga:Zn = 2:3:1, cooled at 10 K/ps", "note": "Over 8 of 8 sites, with a standard error of about 0.10. Hops were searched at 8 sites, which lets a form settle lower.", "r²SCAN": -0.27, "HSE06": -0.25, "DD-PBE0": -1.13, "HISS": -1.2, "HSE06, relaxed": -0.34}], "agreement": {"margin": 0.25, "all methods": {"on_each_member's_sign": {"agree": 0, "disagree": 1, "too_close_to_tell": 2}, "on_each_pair's_order": {"agree": 2, "disagree": 0, "too_close_to_tell": 1}}, "HSE06 against r²SCAN": {"on_each_member's_sign": {"agree": 1, "disagree": 0, "too_close_to_tell": 2}, "on_each_pair's_order": {"agree": 2, "disagree": 0, "too_close_to_tell": 1}, "mean_difference": 0.107, "mean_absolute_difference_as_percent_of_the_mean_size": null, "mean_absolute_difference_in_changes_between_members_as_percent_of_their_mean_size": 23.8}, "DD-PBE0 against r²SCAN": {"on_each_member's_sign": {"agree": 1, "disagree": 0, "too_close_to_tell": 2}, "on_each_pair's_order": {"agree": 2, "disagree": 0, "too_close_to_tell": 1}, "mean_difference": -0.633, "mean_absolute_difference_as_percent_of_the_mean_size": null, "mean_absolute_difference_in_changes_between_members_as_percent_of_their_mean_size": 63.5}, "HISS against r²SCAN": {"on_each_member's_sign": {"agree": 1, "disagree": 1, "too_close_to_tell": 1}, "on_each_pair's_order": {"agree": 2, "disagree": 0, "too_close_to_tell": 1}, "mean_difference": -0.86, "mean_absolute_difference_as_percent_of_the_mean_size": null, "mean_absolute_difference_in_changes_between_members_as_percent_of_their_mean_size": 30.2}, "HSE06, relaxed against r²SCAN": {"on_each_member's_sign": {"agree": 2, "disagree": 0, "too_close_to_tell": 1}, "on_each_pair's_order": {"agree": 2, "disagree": 0, "too_close_to_tell": 1}, "mean_difference": 0.0167, "mean_absolute_difference_as_percent_of_the_mean_size": null, "mean_absolute_difference_in_changes_between_members_as_percent_of_their_mean_size": 23.8}}}]}